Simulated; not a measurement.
{"material": "amorphous In₈₅Mg₁₅ oxide", "nominal_atomic_percent": {"In": 35.05, "Mg": 6.19, "O": 58.76}, "how_its_cells_were_made": "The learned potential PET-MAD-S 1.6 cooled 6 melts of about 97 atoms (starting temperature 2900 to 3300 K) at 72 to 580 K/ps, with its pressure corrected to DFT's, to 45% of their starting temperature, and then to 300 K in a few ps. VASP, in r²SCAN+rVV10 without spin, then relaxed each glass's atoms and volume at 0 K. Springs kept the hot anions from pairing. So fast a quench leaves more disorder than a real glass has, and the composition may really crystallise or unmix.", "cell": "Number 4 of 6. One cell's values scatter about the glass's.", "atoms_in_the_cell": {"In": 34, "Mg": 6, "O": 57}, "structure": {"method": "A learned potential's quench, last relaxed in r²SCAN+rVV10 by our DFT code.", "cubic_cell_side_angstrom": 10.814, "positions_angstrom": {"In": [[4.79, 0.58, 8.33], [4.95, 8.11, 7.78], [3.66, 9.29, 10.59], [0.16, 5.57, 1.11], [2.69, 2.02, 4.92], [8.47, 3.4, 5.06], [5.38, 3.55, 9.84], [9.35, 0.25, 10.38], [9.77, 3.68, 8.92], [6.13, 0.98, 1.1], [5.97, 0.49, 5.24], [0.46, 2.09, 2.68], [1.44, 9.5, 8.12], [9.99, 7.04, 9.6], [5.46, 6.15, 0.63], [7.19, 9.04, 10.14], [8.7, 8.81, 7.18], [6.07, 3.71, 2.96], [3.23, 0.53, 2.32], [3.1, 7.1, 2.71], [2.89, 6.22, 9.57], [0.14, 8.72, 4.77], [8.65, 0.39, 2.96], [8.61, 7.85, 2.06], [0.08, 6.16, 6.59], [10.38, 1.16, 6.26], [0.47, 9.47, 1.72], [8.49, 3.68, 1.14], [2.29, 3.36, 7.78], [1.56, 1.24, 10.22], [3.43, 9.19, 5.14], [5.62, 3.48, 6.59], [3.14, 3.89, 1.83], [7.25, 5.93, 7.86]], "Mg": [[7.61, 1.71, 8.47], [5.99, 7.06, 5.05], [3.02, 5.71, 5.98], [6.01, 8.91, 2.65], [0.66, 5.06, 3.82], [8.69, 6.14, 4.26]], "O": [[9.66, 10.15, 5.93], [2.98, 8.19, 8.81], [1.49, 6.4, 5.04], [9.51, 7.45, 5.6], [4.22, 7.18, 6.07], [6.43, 2.61, 4.78], [1.71, 8.63, 3.23], [8.07, 7.55, 9.02], [10.34, 0.62, 1.4], [4.02, 0.48, 4.4], [7.28, 7.46, 3.61], [7.94, 4.52, 3.24], [1.9, 3.42, 3.65], [2.14, 2.12, 1.17], [4.65, 5.31, 2.61], [10.06, 6.51, 2.75], [4.66, 2.31, 2.12], [10.03, 4.75, 5.15], [1.64, 9.52, 6.06], [7.57, 2.06, 2.12], [1.88, 5.54, 2.23], [3.72, 7.38, 0.67], [5.97, 1.52, 9.92], [2.08, 10.25, 0.73], [1.04, 6.57, 10.38], [9.34, 5.14, 10.62], [0.93, 3.07, 9.32], [5.29, 6.34, 9.11], [9.83, 8.53, 0.39], [6.72, 7.8, 0.99], [1.46, 1.87, 6.57], [6.83, 10.45, 3.62], [6.83, 3.89, 8.36], [4.74, 9.99, 6.63], [10.41, 3.76, 1.97], [9.05, 2.5, 7.15], [4.79, 10.21, 1.44], [4.55, 8.21, 3.7], [9.48, 5.49, 7.98], [3.75, 4.61, 10.68], [3.64, 3.77, 5.89], [6.83, 7.86, 6.76], [6.8, 5.2, 5.88], [1.55, 0.6, 3.6], [10.72, 8.07, 7.92], [0.2, 0.1, 9.12], [4.16, 2.72, 8.3], [6.49, 4.31, 0.69], [9.72, 9.38, 3.14], [6.25, 1.4, 7.07], [9.67, 1.76, 4.27], [5.36, 9.51, 9.36], [7.75, 10.38, 0.88], [2.02, 5.43, 7.71], [8.76, 2.3, 10.11], [2.92, 0.11, 9.08], [8.14, 10.42, 8.73]]}}, "density": {"method": "The volume that VASP's r²SCAN+rVV10 gave after the learned potential's quench.", "known_error": "It was 4% from the measured density (root mean square) in 45 oxide glasses and dense films.", "g_per_cm3": 6.51}, "thermal_conductivity": {"method": "Calculated by the harmonic theory of Allen and Feldman, in r²SCAN+rVV10 without spin, by our plane-wave PAW DFT code. That relaxed the cell's atoms again at its volume, to 0.003 eV/Å, and found its force constants by perturbation theory, at 500 eV and Γ. They were interpolated to 4×4×4 wavevectors, with the long-ranged forces of the Born charges. A mode's diffusivity sums its couplings to the others by the heat flux, and we gave that sum's delta function a Gaussian's standard deviation of 1.1 meV, which is four spacings of the lower half of the modes. The modes have Bose–Einstein statistics, and the structure is frozen at every temperature. Anharmonicity, the long free paths of sound waves, any electrons' heat and a film's interfaces are left out.", "known_error": "It usually reads low, and it failed its check on films. For about 55 bulk oxide glasses at room temperature, it gave a median 0.8 of the measured value, and 0.65 to 1.1 for eight in ten. About a quarter of those were measured as diffusivities, which we multiplied by our own heat capacities. For 19 oxide and nitride films the median was 0.8 too, but that range was 0.5 to 1.6, and it predicted the changes between one laboratory's films no better than assuming none. In–Zn and In–Ga–Zn oxides read 0.45 to 0.75, and no oxide of Hf or Zr could be checked. Other temperatures are nearly unchecked, and the cold values can be much lower still, as Si₃N₄'s was at 100 K.", "at_300_k_w_per_m_k": 0.799, "along_x_y_and_z_at_300_k_w_per_m_k": [0.838, 0.772, 0.787], "by_temperature_w_per_m_k": {"100 K": 0.433, "150 K": 0.58, "200 K": 0.682, "250 K": 0.752, "300 K": 0.799, "400 K": 0.856, "500 K": 0.886, "600 K": 0.903}}, "dielectric_response": {"method": "Perturbation theory in r²SCAN+rVV10 by our DFT code, on a shifted 2×2×2 mesh, with the ions' part from the harmonic modes at Γ. One soft mode can dominate that part in a cell.", "known_error": "These weren't themselves checked against measurements. In 356 oxide cells both constants were a median 2% above those of a method in VASP, whose static constant erred by about 25% against measured oxides. That one was 1.6 to 1.8 times too high for five of nine films with much La or Zr, and only 0.4 to 0.6 of the four highest measured constants, those of Nb₂O₅, SrTa₂O₆, LaLuO₃ and a bismuth borate.", "electronic_dielectric_constant": 4.33, "static_dielectric_constant": 14.2, "mean_born_charges_e": {"In": 3.21, "Mg": 2.11, "O": -2.14}}, "notes_on_the_results": {"remarks": ["2 of the 6 melts showed Bragg peaks at first, and ended amorphous only when cooled again, faster."]}, "run_times": ["r²SCAN+rVV10 relaxation, perturbation theory with a field and Allen–Feldman sums in our DFT code (97 atoms): 650 s on 16 vCPUs (AMD EPYC)."]}